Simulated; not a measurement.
{"formula": "Sr2PdBr", "space_group": "P2_1/m", "property": "electric field gradients and quadrupole couplings", "method": {"name": "r²SCAN+rVV10", "program": "dft", "known_error": "In our tests on 74 crystals, 83 quadrupole couplings of various elements lay typically 10% from the measured ones, and within 25% four times in five, though small ones can be far off."}, "notes": ["The gradients are for atoms at rest. Vzz is the tensor's principal value of largest size. A coupling is the size of eQVzz/h, for the isotope's tabulated quadrupole moment Q (Stone, IAEA, INDC(NDS)-0833, 2021). A site's number counts its element's sites in the structure's order."], "caution": "Some of these results are doubtful; see the notes after them.", "structure": {"cell": {"a": 6.247, "b": 4.433, "c": 8.903, "beta": 100.54}, "sites": [["Sr", "2e", 0.1798, 0.25, 0.1444], ["Sr", "2e", 0.298, 0.25, 0.7143], ["Pd", "2e", 0.6432, 0.25, 0.0437], ["Br", "2e", 0.7656, 0.25, 0.5681]], "relaxed_in": "r²SCAN+rVV10", "starting_structure": "a guess, made by putting other elements into another crystal's structure, and relaxing or resizing it with learned potentials"}, "values": {"sites": {"Sr1": {"Vzz_1e21_V_per_m2": -5.28, "asymmetry": 0.64, "isotope": "87Sr", "quadrupole_coupling_size_MHz": 38.9, "highest_NQR_line_MHz": 6.27}, "Sr2": {"Vzz_1e21_V_per_m2": 5.56, "asymmetry": 0.47, "isotope": "87Sr", "quadrupole_coupling_size_MHz": 41.0, "highest_NQR_line_MHz": 6.71}, "Pd": {"Vzz_1e21_V_per_m2": null}, "Br": {"Vzz_1e21_V_per_m2": -0.97, "asymmetry": 0.39, "Vzz_axis": "towards a neighbouring Sr", "isotope": "79Br", "quadrupole_coupling_size_MHz": 7.25, "highest_NQR_line_MHz": 3.71}}}, "ground_state": {"method": "r²SCAN+rVV10", "program": "dft", "energy_above_hull_meV_per_atom": 18, "magnetic_order": "none"}, "notes_on_the_results": {"notes": ["In 10²¹ V/m², Vzz comes out as +4.89 (asymmetry 0.25) at Pd. That isn't given as a value, since it's what is left of large parts that cancel, on which our codes have disagreed.", "By Löwdin's projections, Br's p orbital along the axis of Vzz holds 1.81 electrons, and the two across it 1.80 each on average. These counts move charge from anions to cations, so they compare only between sites with like neighbours, and to about 0.03 electron. In our tests an imbalance of under 0.2 electron followed the gradient poorly.", "At Sr1 and Sr2, a coarser mesh of k-points may change the gradient by up to a quarter, or by 0.04 × 10²¹ V/m² where it is small."]}, "run_times": {"this_property": ["r²SCAN+rVV10 single point with electric field gradients, 2 runs (8 atoms): 22 s (770 k-points) and 53 s (1,638 k-points) on 16 vCPUs (Intel Xeon).", "r²SCAN+rVV10 single point (8 atoms, 384 k-points): 28 s on 16 vCPUs (Intel Xeon).", "Together these used 27 vCPU-minutes."]}}